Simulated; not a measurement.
{"formula": "Tl3UI7", "space_group": "P1", "property": "electric field gradients and quadrupole couplings", "method": {"name": "r²SCAN+U (U = 1 eV on uranium)", "program": "dft", "known_error": "In our tests on 74 crystals, none a known magnet or with a U, 83 quadrupole couplings lay typically 10% from the measured ones, but small ones can be far off, and in four salts with nearly degenerate d orbitals Fe's Mössbauer splittings were mostly 1.6 to 3 times too large."}, "notes": ["The gradients are for atoms at rest. Vzz is the tensor's principal value of largest size. A coupling is the size of eQVzz/h, for the isotope's tabulated quadrupole moment Q (Stone, IAEA, INDC(NDS)-0833, 2021). A site's number counts its element's sites in the structure's order.", "Spin–orbit coupling is left out, which can move the gradients at and beside Tl, U and I. In our tests it moved some heavy elements' by next to nothing, and Bi's in Bi₂Se₃ by over half.", "We haven't compared a gradient at Tl1, Tl2 and Tl3 with measurement, so the known error doesn't cover it.", "The gradients are those of the magnetic state, whose order, uneven filling of the orbitals or slight distortion can give a site a gradient or an asymmetry that the structure's symmetry forbids. Where it makes a site's atoms differ, the largest is given. An NQR line leaves out the hyperfine field of that order, which would split it.", "The remaining notes are on the crystal's structure and ground state.", "The ground state's moments on uranium are the spins alone, without the orbital moments that spin–orbit coupling brings. The real moments on uranium, and their order, may be quite different, or they may vanish.", "In our tests on UO₂, CeO₂ and CeF₃, the gap in r²SCAN+U was about 1 to 3 eV too narrow (against the measured gaps in Chen and Kaltsoyannis, J. Phys. Chem. C 126, 11426, 2022; Lukens et al., Chemical Science, 2023; and Itoh et al., Journal of Luminescence, 2009).", "With spin–orbit coupling a gap in r²SCAN+U is usually too narrow, so it needn't be nearer the real one than the gap without.", "r²SCAN+U can choose the wrong magnetic order, or give one to a crystal that really has none."], "caution": "Some of these results are doubtful; see the notes after them.", "values": {"sites": {"Tl1": {"Vzz_1e21_V_per_m2": -5.42, "asymmetry": 0.97}, "Tl2": {"Vzz_1e21_V_per_m2": 3.46, "asymmetry": 0.67}, "Tl3": {"Vzz_1e21_V_per_m2": 7.87, "asymmetry": 0.37}, "U": {"Vzz_1e21_V_per_m2": null}, "I1": {"Vzz_1e21_V_per_m2": 16.4, "asymmetry": 0.24, "Vzz_axis": "towards a neighbouring U", "isotope": "127I", "quadrupole_coupling_size_MHz": 273, "highest_NQR_line_MHz": 80.8}, "I2": {"Vzz_1e21_V_per_m2": 14.3, "asymmetry": 0.37, "Vzz_axis": "towards a neighbouring U", "isotope": "127I", "quadrupole_coupling_size_MHz": 237, "highest_NQR_line_MHz": 69.3}, "I3": {"Vzz_1e21_V_per_m2": 14.3, "asymmetry": 0.33, "Vzz_axis": "towards a neighbouring U", "isotope": "127I", "quadrupole_coupling_size_MHz": 238, "highest_NQR_line_MHz": 70.0}, "I4": {"Vzz_1e21_V_per_m2": 16.4, "asymmetry": 0.25, "Vzz_axis": "towards a neighbouring U", "isotope": "127I", "quadrupole_coupling_size_MHz": 273, "highest_NQR_line_MHz": 80.9}, "I5": {"Vzz_1e21_V_per_m2": 17.1, "asymmetry": 0.15, "Vzz_axis": "towards a neighbouring U", "isotope": "127I", "quadrupole_coupling_size_MHz": 285, "highest_NQR_line_MHz": 85.1}, "I6": {"Vzz_1e21_V_per_m2": 15.5, "asymmetry": 0.44, "Vzz_axis": "towards a neighbouring U", "isotope": "127I", "quadrupole_coupling_size_MHz": 258, "highest_NQR_line_MHz": 74.8}, "I7": {"Vzz_1e21_V_per_m2": 17.5, "asymmetry": 0.3, "Vzz_axis": "towards a neighbouring U", "isotope": "127I", "quadrupole_coupling_size_MHz": 292, "highest_NQR_line_MHz": 86.0}}}, "structure": {"cell": {"a": 8.146, "b": 8.232, "c": 9.168, "alpha": 65.8, "beta": 70.04, "gamma": 80.93}, "sites": [["Tl", "1a", 0, 0, 0], ["Tl", "1a", 0.2433, 0.7187, 0.5144], ["Tl", "1a", 0.5459, 0.434, 0.9871], ["U", "1a", 0.6723, 0.1287, 0.561], ["I", "1a", 0.0454, 0.1342, 0.3107], ["I", "1a", 0.3529, 0.2825, 0.7894], ["I", "1a", 0.3634, 0.8278, 0.7751], ["I", "1a", 0.5937, 0.02, 0.3038], ["I", "1a", 0.6309, 0.5002, 0.3104], ["I", "1a", 0.8353, 0.8008, 0.7889], ["I", "1a", 0.8669, 0.324, 0.6812]], "relaxed_in": "r²SCAN+U (U = 1 eV on uranium)", "starting_structure": "a calculated one from the Alexandria database"}, "ground_state": {"method": "r²SCAN+U", "program": "dft", "energy_above_hull_meV_per_atom": 67, "magnetic_order": "ferromagnetic", "kind_of_order_is_decided_in_this_method": false}, "notes_on_the_results": {"notes": ["In 10²¹ V/m², Vzz comes out as −10.1 (asymmetry 0.68) at U. That isn't given as a value, since the f shell may be partly filled, and this calculation can't be relied on for which of its orbitals are filled.", "By Löwdin's projections, I4's p orbital along the axis of Vzz holds 1.66 electrons, and the two across it 1.78 each on average; I5's p orbital along the axis of Vzz holds 1.64 electrons, and the two across it 1.79 each on average; I7's p orbital along the axis of Vzz holds 1.65 electrons, and the two across it 1.78 each on average. These counts move charge from anions to cations, so they compare only between sites with like neighbours, and to about 0.03 electron. In our tests an imbalance of under 0.2 electron followed the gradient poorly.", "Where the asymmetry is near 1, Vzz's sign and axis say little.", "The remaining notes are on the crystal's structure and ground state.", "The crystal's relaxation began in space group Cm with 11 atoms in the primitive cell, and didn't keep that symmetry.", "The magnetic order is undecided, since the lowest states are too close to rank with confidence. The spins lie 8.1 Å or more apart and hardly couple, so they would be paramagnetic at all but the lowest temperatures.", "The electrons with a U may settle in several states, and this is the lowest that a search found in this cell. An order of f orbitals can distort a crystal far more here than it really does."]}, "run_times": {"this_property": ["r²SCAN+U single point with electric field gradients (11 atoms, 96 k-points, spin-polarised): 76 s on 16 vCPUs (AMD EPYC).", "r²SCAN+U single point (11 atoms, 96 k-points, spin-polarised): 84 s on 16 vCPUs (AMD EPYC).", "Together these used 43 vCPU-minutes."]}}